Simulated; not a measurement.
{"series": "Reduction of W(VI) with 2 × L, at a net charge of −2, to W(V), with a proton for each electron", "what_changes": "the ligand L", "about": "These values are gathered from the members' own records, and the series may have further members that aren't given here. A pair of members is compared in the methods that have both. The methods disagree on it if two put it in opposite orders, each by more than any stated margin, and it's otherwise too close to tell if one is within that margin. Signs are counted likewise. A percentage is null where the mean size is within the margin. Agreement between methods doesn't show that they're right.", "quantities": [{"quantity": "standard potential against the hydrogen electrode, in V, with 12 outer waters", "methods_and_checks": ["Single points in def2-TZVPD and SMD water, with any CCSD(T) in a local approximation (DLPNO) and near its basis limit, on B3LYP-D4's structures and vibrations of the lowest forms that a learned potential proposed, at 25 °C. Any CCSD(T) has ωB97M-V's outer waters. All methods share their arrangements, which scatter by about 6 kJ/mol a solute, so small differences between members may be chance. Against 76 potentials that were measured, or follow from measured constants, ωB97M-V's values with 12 outer waters were 0.20 V off on average (34% of their mean size), with a mean error of +0.12. The other methods' average misses were: PBE0-D3(BJ) 0.19, r²SCAN-D4 0.31, CCSD(T) 0.08 (on 12). Between like-charged cases that differ only in the ion or the ligand, the 104 changes were off by 35% of their measured mean size, and 96% of the 83 of 0.2 V or more had the right sign. Within one oxidation state, the 46 changes were off by 14% of their measured mean size, and 100% of the 35 of 0.2 V or more had the right sign. The check of ωB97M-V, whose marks were 0.3 V, 50% and 85%, was passed."], "members": [{"member": "chloride", "note": "[WO₂Cl₂(OH)₂]²⁻ + H⁺ + e⁻ ⇌ [WOCl₂(OH)₃]²⁻.", "ωB97M-V": -0.37, "PBE0-D3(BJ)": -0.48, "r²SCAN-D4": -0.76}, {"member": "fluoride", "note": "[WO₂F₂(OH)₂]²⁻ + H⁺ + e⁻ ⇌ [WOF₂(OH)₃]²⁻. Its record lists a doubt.", "ωB97M-V": -0.34, "PBE0-D3(BJ)": -0.44, "r²SCAN-D4": -0.75}], "agreement": {"margin": 0.05, "all methods": {"on_each_member's_sign": {"agree": 2, "disagree": 0}, "on_each_pair's_order": {"agree": 0, "disagree": 0, "too_close_to_tell": 1}}, "PBE0-D3(BJ) against ωB97M-V": {"on_each_member's_sign": {"agree": 2, "disagree": 0}, "on_each_pair's_order": {"agree": 0, "disagree": 0, "too_close_to_tell": 1}, "mean_difference": -0.105, "mean_absolute_difference_as_percent_of_the_mean_size": 29.6, "mean_absolute_difference_in_changes_between_members_as_percent_of_their_mean_size": null}, "r²SCAN-D4 against ωB97M-V": {"on_each_member's_sign": {"agree": 2, "disagree": 0}, "on_each_pair's_order": {"agree": 0, "disagree": 0, "too_close_to_tell": 1}, "mean_difference": -0.4, "mean_absolute_difference_as_percent_of_the_mean_size": 112.7, "mean_absolute_difference_in_changes_between_members_as_percent_of_their_mean_size": null}}}, {"quantity": "standard potential against the hydrogen electrode, in V, with no outer waters", "methods_and_checks": ["Single points in def2-TZVPD and SMD water, with any CCSD(T) in a local approximation (DLPNO) and near its basis limit, on B3LYP-D4's structures and vibrations of the lowest forms that a learned potential proposed, at 25 °C. Each species' form was chosen by ωB97M-V, allowing for outer waters, and so needn't be its lowest without them, or in another method. Against 76 potentials that were measured, or follow from measured constants, ωB97M-V's values with no outer waters were 0.47 V off on average (83% of their mean size), with a mean error of +0.43. The other methods' average misses were: PBE0-D3(BJ) 0.36, r²SCAN-D4 0.27, LC-ωPBE-D3(BJ) 0.44, CCSD(T) 0.29 (on 12). Between like-charged cases that differ only in the ion or the ligand, the 104 changes were off by 29% of their measured mean size, and 99% of the 83 of 0.2 V or more had the right sign. Within one oxidation state, the 46 changes were off by 18% of their measured mean size, and 100% of the 35 of 0.2 V or more had the right sign. The check of ωB97M-V, whose marks were 0.3 V, 50% and 85%, was missed."], "members": [{"member": "chloride", "note": "[WO₂Cl₂(OH)₂]²⁻ + H⁺ + e⁻ ⇌ [WOCl₂(OH)₃]²⁻.", "ωB97M-V": -0.44, "PBE0-D3(BJ)": -0.55, "r²SCAN-D4": -0.82, "LC-ωPBE-D3(BJ)": -0.36}, {"member": "fluoride", "note": "[WO₂F₂(OH)₂]²⁻ + H⁺ + e⁻ ⇌ [WOF₂(OH)₃]²⁻. Its record lists a doubt.", "ωB97M-V": -0.49, "PBE0-D3(BJ)": -0.61, "r²SCAN-D4": -0.91, "LC-ωPBE-D3(BJ)": -0.42}], "agreement": {"margin": 0.05, "all methods": {"on_each_member's_sign": {"agree": 2, "disagree": 0}, "on_each_pair's_order": {"agree": 0, "disagree": 0, "too_close_to_tell": 1}}, "PBE0-D3(BJ) against ωB97M-V": {"on_each_member's_sign": {"agree": 2, "disagree": 0}, "on_each_pair's_order": {"agree": 0, "disagree": 0, "too_close_to_tell": 1}, "mean_difference": -0.115, "mean_absolute_difference_as_percent_of_the_mean_size": 24.7, "mean_absolute_difference_in_changes_between_members_as_percent_of_their_mean_size": null}, "r²SCAN-D4 against ωB97M-V": {"on_each_member's_sign": {"agree": 2, "disagree": 0}, "on_each_pair's_order": {"agree": 0, "disagree": 0, "too_close_to_tell": 1}, "mean_difference": -0.4, "mean_absolute_difference_as_percent_of_the_mean_size": 86.0, "mean_absolute_difference_in_changes_between_members_as_percent_of_their_mean_size": null}, "LC-ωPBE-D3(BJ) against ωB97M-V": {"on_each_member's_sign": {"agree": 2, "disagree": 0}, "on_each_pair's_order": {"agree": 0, "disagree": 0, "too_close_to_tell": 1}, "mean_difference": 0.075, "mean_absolute_difference_as_percent_of_the_mean_size": 16.1, "mean_absolute_difference_in_changes_between_members_as_percent_of_their_mean_size": null}}}]}